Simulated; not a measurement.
{"formula": "Ca2Au3Zn4Sn", "space_group": "P-4m2", "property": "optical response and colour of a metal", "method": {"name": "r²SCAN", "program": "dft", "known_error": "In our tests on 21 metals, its reflectance near 633 nm missed the measured one by 4 percentage points in the median, but by 19 to 28 in copper, TiN and AuAl₂, and in an earlier test by 38 in VN."}, "notes": ["The spectrum is that of independent particles, without local fields or spin–orbit coupling. The free electrons' damping isn't calculated, but taken as 0.1 eV. The transitions between bands are smeared by 0.1 eV, and their lifetimes, which would smooth peaks and dips, are left out.", "A reflectance is a flat surface's at normal incidence, and the colour is that of its mirror reflection in daylight. They and ε are means over polarisations. The film is free-standing and has that mean ε, and the sunlight is AM1.5G. The sphere is far smaller than the wavelength, and a value for a range is a mean over photon energy. The dip is the lowest clear local minimum from 390 to 750 nm, and its place is only rough.", "r²SCAN puts the filled d bands of Au too high, so any transitions from them begin too low, in a true metal by some tenths of an eV.", "The lowest plasmon is taken as the first energy at which ε₁ rises through zero with an ε₂ under 2, or under 5 if that zero is sharp. The strongest peak of energy loss can lie far higher. Over 8 eV ε₁ often grazes zero, so the plasmon can be many eV wide, and another zero could have counted. Its energy hasn't been tested against measurement."], "values": {"unscreened_plasma_energy_of_free_electrons_eV": 5.36, "least_unscreened_plasma_energy_over_polarisations_eV": 2.95, "polarisation_of_plasmon_and_onset": "across c", "lowest_plasmon_eV": 10.98, "interband_onset_eV": null, "reflectance_percent": {"450 nm": 66, "550 nm": 71, "633 nm": 66, "650 nm": 65}, "permittivity_at_633_nm": {"ε1": -11, "ε2": 20}, "dip_in_reflectance": {"wavelength_nm": 660, "reflectance_percent": 65}, "interband_ε2": {"0.5 eV": 91, "0.75 eV": 44, "1 eV": 34, "1.25 eV": 27, "1.5 eV": 23, "2 eV": 19, "3 eV": 6.6, "5 eV": 5.7}, "plasmonic_quality_−ε1/ε2_at_633_nm": 0.56, "colour_CIELAB": {"L*": 87, "a*": -5, "b*": 4, "C*": 6}, "sunlight_absorbed_by_an_opaque_piece_percent": 28, "daylight_through_a_10_nm_film_percent": 25, "width_of_hyperbolic_range_eV": 0.0, "absorption_of_a_small_sphere_in_water_um2_per_um3": {"400 to 700 nm": 22, "700 to 1350 nm": 4.1}, "mean_interband_ε2_from_800_to_2500_nm": 38}, "structure": {"cell": {"a": 4.269, "c": 11.227}, "sites": [["Ca", "2g", 0, 0.5, 0.2552], ["Au", "1a", 0, 0, 0], ["Au", "2g", 0, 0.5, 0.6323], ["Zn", "1c", 0.5, 0.5, 0.5], ["Zn", "1d", 0, 0, 0.5], ["Zn", "2g", 0, 0.5, 0.8546], ["Sn", "1b", 0.5, 0.5, 0]], "relaxed_in": "r²SCAN", "starting_structure": "a calculated one from the Alexandria database"}, "ground_state": {"method": "r²SCAN", "program": "dft", "energy_above_hull_meV_per_atom": 62, "magnetic_order": "none"}, "notes_on_the_results": {"notes": ["The free electrons' plasma energy is 5.36 eV (6.2 across c and 2.9 along c). The plasmon is given for light polarised across c, where the crystal conducts best. With the transitions between bands, the lowest plasmon lies at 10.98 eV, where that polarisation's ε₁ rises through zero and ε₂, with the free electrons' part, is 1.2.", "For light polarised across c, the ε₂ of the transitions between bands is already over 1 at 0.3 eV, the lowest energy that is looked at, so no onset is given. A clear window, in which it stays under 1 just above the plasmon, is looked for only where the plasmon lies under 5 eV.", "At 633 nm, depending on the polarisation, it reflects 63% across c and 71% along c, a contrast of 8 points.", "The absorption of a small sphere of it in water has no strong, clear peak between 0.5 and 5 eV, but rises to 81 μm² per μm³ by 5 eV. The sphere's plasmon needs ε₁ near −3.5 and a small ε₂.", "From 0.3 eV, the lowest energy that is looked at, to 0.39 eV, ε₁ is negative for one polarisation and positive for another. But to count as hyperbolic it has to be larger in size than ε₂ in both, and no such range is 0.05 eV wide. Within that stretch it comes nearest at 0.30 eV, where ε is −363 + 293i across c and 53 + 192i along c."]}, "run_times": {"this_property": ["r²SCAN single point with independent-particle optics (10 atoms, 294 k-points, 147-point k-mesh for the optics, 143 bands, k·p interpolation between the k-points): 77 s on 4 vCPUs (AMD EPYC)."]}}